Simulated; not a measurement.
{"formula": "BaCoP2O7", "space_group": "P-1", "property": "orbital make-up of the electronic states", "method": {"name": "r²SCAN+U (U = 2.3 eV on Co), with Löwdin's projections of the states", "program": "our DFT code", "known_error": "In our tests on eleven compounds of Cr to Ni, VASP's U, which acts on other orbitals than our DFT code's, gave the d states 1 to 9 points more of the valence edge, in one made the lowest empty state another band's, and moved the d states' centre up by up to 0.4 eV and the anion's p down by up to 0.6 in the five where those were compared, while another choice of orbitals often changes a share by 10 to 60% of itself."}, "notes": ["Our DFT code projects the states on free atoms' orbitals, made orthogonal by Löwdin's method, and our own script averages over energy, so counts and shares are approximate.", "A shell's centre is the mean energy of the middle 80% of its filled states, over all its element's atoms, and its marks are the means around their 10% and 90% points. Its count includes its share of the bonds, so a formally empty shell has one too.", "What a shell has below the lowest energy that is counted, as in the 2s bands of N, O and F, is left out, so its count can be short.", "Energies are from the valence-band top, and states are counted down to −12 eV, or −17 for Ba 5p. A shell may have gaps between its marks, so its centre is a mean and needn't be a level. Weight in a distant band can pull a mark far out, and the centre too.", "The U lowers the filled states of the shell that it acts on and raises the empty ones, so these figures depend on its size.", "The shares of the highest filled and the lowest empty state are means over any states that are degenerate with them. Those within 0.3 eV can differ, since a flatter band nearby can outweigh that state.", "The rest of the states lies in shells that aren't named, such as most elements' outer s, or in no orbital, as between the atoms. Most metals' empty p shells aren't projected on, so their neighbours' counts and shares take in part of that weight.", "The empty d shell of Ba is projected on for the shares, and not for the counts.", "The d shell of Ba is wide enough to take in part of the neighbours' states, so its weight in the filled states can be too high.", "These states are calculated without spin–orbit coupling, which would split Ba 5p.", "The remaining notes are on the crystal's structure and ground state.", "In our tests on oxides, the gap in r²SCAN with a U missed measured ones by 0.5 eV on average, and was about as often too wide as too narrow.", "r²SCAN+U can choose the wrong magnetic order, or give one to a crystal that really has none."], "caution": "The crystal's structure or ground state is in some doubt; see the notes after the results.", "structure": {"cell": {"a": 5.338, "b": 7.331, "c": 7.596, "alpha": 102.74, "beta": 91.92, "gamma": 94.05}, "sites": [["Ba", "2i", 0.2033, 0.2762, 0.4316], ["Co", "2i", 0.1973, 0.1158, 0.8959], ["P", "2i", 0.2913, 0.6885, 0.9007], ["P", "2i", 0.2998, 0.7683, 0.2869], ["O", "2i", 0.0727, 0.8867, 0.2997], ["O", "2i", 0.105, 0.8439, 0.9105], ["O", "2i", 0.212, 0.5201, 0.7553], ["O", "2i", 0.2729, 0.6263, 0.0911], ["O", "2i", 0.296, 0.6511, 0.4271], ["O", "2i", 0.4394, 0.2278, 0.106], ["O", "2i", 0.4528, 0.1115, 0.7031]], "relaxed_in": "r²SCAN+U (U = 2.3 eV on Co)", "starting_structure": "a measured one from the Crystallography Open Database"}, "values": {"filled_shells": {"Ba 5p": {"electrons_per_atom": 6.0, "centre_eV": -10.52, "lower_mark_eV": -10.8, "upper_mark_eV": -9.0}, "Co 3d": {"electrons_per_atom": 7.2, "centre_eV": -2.29, "lower_mark_eV": -5.2, "upper_mark_eV": -0.2}, "P 3p": {"electrons_per_atom": 1.1, "centre_eV": -5.64, "lower_mark_eV": -9.1, "upper_mark_eV": -2.6}, "O 2p": {"electrons_per_atom": 5.1, "centre_eV": -3.28, "lower_mark_eV": -7.0, "upper_mark_eV": -1.0}}, "shares_within_0.3_eV_of_the_valence_band_top_percent": {"Co 3d": 71, "O 2p": 27, "the rest": 1}, "shares_within_0.3_eV_of_the_conduction_band_bottom_percent": {"Co 3d": 94, "O 2p": 4, "P 3p": 1, "the rest": 2}, "shares_of_the_highest_filled_state_percent": {"Co 3d": 69, "O 2p": 29, "the rest": 2}, "shares_of_the_lowest_empty_state_percent": {"Co 3d": 94, "O 2p": 3, "P 3p": 1, "Ba 5d": 1, "the rest": 2}}, "ground_state": {"method": "r²SCAN+U", "program": "our DFT code", "energy_above_hull_meV_per_atom": 0, "magnetic_order": "antiferromagnetic"}, "notes_on_the_results": {"notes": ["The highest energy at which Ba 5p holds most of the states is −10.35 eV, and the next band begins 0.30 eV above that.", "The remaining notes are on the crystal's structure and ground state.", "The electrons with a U may settle in several states, and this is the lowest that a search found in this cell."]}, "run_times": {"this_property": ["Our DFT code, r²SCAN+U single point with density of states, 2 runs (44 atoms, 4×4×4 k-mesh, 392-point k-mesh for the density of states, spin-polarised): 5.8 to 6.2 min each on 16 vCPUs (AMD EPYC).", "Of these, the runs added for the analysis of the shells used 93 vCPU-minutes.", "Of these, the runs added for the analysis of the band edges used 99 vCPU-minutes."]}}